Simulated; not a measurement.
{"formula": "CaAu2O4", "space_group": "I4_1/a", "property": "Seebeck coefficient against doping and temperature", "of": {"carriers": "holes"}, "method": {"name": "Boltzmann equation at a constant relaxation time, on r²SCAN's bands with spin–orbit coupling", "program": "The DFT code and BoltzTraP2 26.3.1", "known_error": "In our only tests with gaps over 1 eV in r²SCAN, on three oxides and TiCoSb, whose gaps reach 2.2 eV, it fell short of all 14 measured coefficients, typically by a third."}, "notes": ["BoltzTraP2 interpolated the bands from 75 k-points that symmetry leaves distinct, and misses further points near the edges by about 1 meV.", "Each mass is that of one parabolic band with as many holes and the same conductivity or Seebeck coefficient.", "The values without an axis are for grains of all orientations side by side.", "While one sign of carrier conducts, the coefficient depends on how the relaxation time changes with energy, and not on its length. The second set of values has scattering in proportion to the density of states, which in doped crystals missed measurements by more, nearly always falling short, and sometimes had the wrong sign.", "Doping only moves the Fermi level in the static crystal's bands, which is crude at 10²¹ per cm³. Phonon drag and polarons are left out, and whether the crystal can be so doped or so heated isn't calculated.", "The remaining notes are on the crystal's structure and ground state.", "The measured crystal that matches it was made under high pressure, and may be only metastable at normal pressure.", "In our tests on compounds of Rh, Ir, Pd, Pt or Au with oxygen or a halogen, the gap in r²SCAN was typically 30 to 50% narrower than HSE06's, which may itself be too wide.", "With spin–orbit coupling a gap in r²SCAN is usually too narrow, so it needn't be nearer the real one than the gap without."], "caution": "Some of these results are doubtful; see the notes after them.", "values": {"net_doping_per_cm3": [1e+18, 1e+19, 1e+20, 1e+21], "seebeck_coefficient_microvolt_per_K": {"300 K": [604, 408, 228, 130], "600 K": [784, 587, 392, 221], "900 K": [856, 658, 460, 270]}, "seebeck_coefficient_with_scattering_by_density_of_states_microvolt_per_K": {"300 K": [513, 317, 133, -9], "600 K": [656, 457, 262, 89], "900 K": [740, 542, 345, 161]}, "seebeck_coefficient_by_axis_microvolt_per_K": {"a": {"300 K": [594, 398, 217, 120], "600 K": [777, 580, 386, 217], "900 K": [855, 657, 460, 271]}, "c": {"300 K": [624, 428, 249, 144], "600 K": [796, 598, 403, 226], "900 K": [858, 659, 462, 269]}}, "conductivity_over_relaxation_time_1e18_per_ohm_m_s": {"300 K": [0.01, 0.1, 0.93, 5.6], "600 K": [0.005, 0.05, 0.49, 4.1], "900 K": [0.0037, 0.037, 0.36, 3.4]}, "conductivity_over_relaxation_time_by_axis_1e18_per_ohm_m_s": {"a": {"300 K": [0.011, 0.1, 0.94, 5.1], "600 K": [0.0047, 0.047, 0.46, 3.8], "900 K": [0.0034, 0.034, 0.34, 3.1]}, "c": {"300 K": [0.01, 0.099, 0.93, 6.5], "600 K": [0.0056, 0.056, 0.55, 4.9], "900 K": [0.0042, 0.042, 0.42, 4.0]}}, "undoped_seebeck_coefficient_microvolt_per_K": {"900 K": -470}, "undoped_seebeck_coefficient_with_scattering_by_density_of_states_microvolt_per_K": {"900 K": -650}, "undoped_seebeck_coefficient_by_axis_microvolt_per_K": {"a": {"900 K": -574}, "c": {"900 K": -194}}, "undoped_conductivity_over_relaxation_time_1e18_per_ohm_m_s": {"900 K": 6.5e-05}, "undoped_conductivity_over_relaxation_time_by_axis_1e18_per_ohm_m_s": {"a": {"900 K": 7.1e-05}, "c": {"900 K": 5.4e-05}}, "undoped_carriers_of_each_sign_per_cm3": {"900 K": 5200000000000000.0}, "fermi_level_below_the_valence_band_top_eV": {"300 K": [-0.11, -0.05, 0.01, 0.09], "600 K": [-0.33, -0.21, -0.09, 0.04], "900 K": [-0.57, -0.39, -0.21, -0.03]}, "conductivity_mass_in_electron_masses": {"300 K": [2.7, 2.7, 3.0, 5.1], "600 K": [5.6, 5.6, 5.8, 6.8], "900 K": [7.7, 7.7, 7.7, 8.3]}, "seebeck_mass_in_electron_masses": {"300 K": [2.4, 2.4, 2.6, 5.0], "600 K": [4.8, 4.8, 4.9, 5.7], "900 K": [5.5, 5.5, 5.6, 5.7]}, "highest_power_factor_over_relaxation_time_1e10_W_per_m_K2_s": {"300 K": 9.3, "600 K": 20, "900 K": 25}, "doping_at_that_power_factor_per_cm3": {"300 K": 1e+21, "600 K": 1e+21, "900 K": 1e+21}, "seebeck_coefficient_at_that_power_factor_microvolt_per_K": {"300 K": 130, "600 K": 221, "900 K": 270}, "gap_of_these_bands_eV": 1.89}, "structure": {"origin_choice": 2, "cell": {"a": 6.012, "c": 10.07}, "sites": [["Ca", "4a", 0, 0.25, 0.125], ["Au", "8d", 0, 0, 0.5], ["O", "16f", 0.1564, 0.0445, 0.3256]], "relaxed_in": "r²SCAN", "starting_structure": "a measured one from the Crystallography Open Database"}, "ground_state": {"method": "r²SCAN", "program": "dft", "energy_above_hull_meV_per_atom": 0, "magnetic_order": "none"}, "notes_on_the_results": {"notes": ["The bands have a gap of 1.89 eV, against a gap of 2.04 eV without spin–orbit coupling.", "Within 0.3 eV of their top, the valence bands have maxima at Γ (one valley), at Γ (one valley, 0.10 eV lower) and at Γ (one valley, 0.24 eV lower).", "The undoped values hang on the gap, and the coefficient above all on the assumption that electrons and holes have the same relaxation time. At 900 K they hold only for a perfect crystal, since a real one's defects can outnumber so few carriers. At 900 K the coefficient can be tens of μV/K off, since the sums count no state over 18 kT from the Fermi level. At 300 and 600 K the gap is too wide for the sums to give them.", "The highest power factor is sought among the dopings of 10¹⁷ to 10²¹ per cm³ that give the coefficient the carriers' own sign, and leave the Fermi level within 0.5 eV of the gap. At 300, 600 and 900 K it is still rising at one of those limits."]}, "run_times": {"this_property": ["r²SCAN+SOC single point with band energies, 2 runs (14 atoms, 4×4×4 k-mesh): 19 s (bands at 36 k-points) and 23 s (bands at 63 k-points) on 16 vCPUs (Intel Xeon).", "BoltzTraP2, band interpolation and Boltzmann transport (14 atoms, 12 bands, 75 irreducible k-points): 4 s on 4 vCPUs (AMD EPYC).", "BoltzTraP2, band interpolation and search for valleys (14 atoms, 12 bands, 75 irreducible k-points): 2 s on 4 vCPUs (AMD EPYC).", "Together these used 12 vCPU-minutes."]}}